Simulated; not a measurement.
{"formula": "SrZnOS", "space_group": "P6_3mc", "property": "orbital make-up of the electronic states", "method": {"name": "r²SCAN, with Löwdin's projections of the states", "program": "our DFT code", "known_error": "In our tests on 61 crystals, our DFT code and VASP agreed within 0.05 eV on a centre and 1 point on a share nine times in ten, but another choice of orbitals often changes a share by 10 to 60% of itself, and typically moves a centre by 0.1 eV, or by 0.3 for an early metal's d and 0.7 for a metal's p."}, "notes": ["Our DFT code projects the states on free atoms' orbitals, made orthogonal by Löwdin's method, and our own script averages over energy, so counts and shares are approximate.", "A shell's centre is the mean energy of the middle 80% of its filled states, over all its element's atoms, and its marks are the means around their 10% and 90% points. Its count includes its share of the bonds, so a formally empty shell has one too.", "What a shell has below the lowest energy that is counted, as in the 2s bands of N, O and F, is left out, so its count can be short.", "In our tests against measurement (in arXiv:1505.05245 and arXiv:2007.11150), r²SCAN put the d states of Zn and Cd 1.6 to 3.2 eV too high.", "Energies are from the valence-band top, and states are counted down to −12 eV, or −17 for Zn 3d. A shell may have gaps between its marks, so its centre is a mean and needn't be a level. Weight in a distant band can pull a mark far out, and the centre too.", "The shares of the highest filled and the lowest empty state are means over any states that are degenerate with them. Those within 0.3 eV can differ, since a flatter band nearby can outweigh that state.", "The empty d shell of Sr is projected on for the shares, and not for the counts.", "The d shell of Sr is wide enough to take in part of the neighbours' states, so its weight in the filled states can be too high.", "The remaining notes are on the crystal's structure and ground state.", "The gap in r²SCAN is typically 20 to 30% too narrow, by our tests."], "caution": "Some of these results are doubtful; see the notes after them.", "structure": {"cell": {"a": 3.911, "c": 11.575}, "sites": [["Sr", "2b", "1/3", "2/3", 0], ["Zn", "2a", 0, 0, 0.2307], ["O", "2a", 0, 0, 0.0678], ["S", "2b", "1/3", "2/3", 0.3038]], "relaxed_in": "r²SCAN", "starting_structure": "a calculated one, made by putting other elements into a structure from the Materials Project or the Crystallography Open Database and relaxing it with the learned potential PET-OMat"}, "values": {"filled_shells": {"Zn 3d": {"electrons_per_atom": 10.0, "centre_eV": -5.42, "lower_mark_eV": -5.6, "upper_mark_eV": -4.4}, "O 2p": {"electrons_per_atom": 5.4, "centre_eV": -1.23, "lower_mark_eV": -3.4, "upper_mark_eV": -0.4}, "S 3p": {"electrons_per_atom": 5.3, "centre_eV": -1.92, "lower_mark_eV": -4.6, "upper_mark_eV": -0.4}}, "shares_within_0.3_eV_of_the_valence_band_top_percent": {"S 3p": 60, "O 2p": 28, "Zn 3d": 8, "Sr 4d": 2, "the rest": 2}, "shares_within_0.3_eV_of_the_conduction_band_bottom_percent": {"S 3p": 6, "O 2p": 3, "Sr 4d": 1, "the rest": 90}, "shares_of_the_highest_filled_state_percent": {"S 3p": 48, "O 2p": 41, "Zn 3d": 9, "the rest": 2}, "shares_of_the_lowest_empty_state_percent": {"O 2p": 3, "S 3p": 2, "the rest": 94}}, "ground_state": {"method": "r²SCAN", "program": "our DFT code", "energy_above_hull_meV_per_atom": 0, "magnetic_order": "none"}, "notes_on_the_results": {"notes": ["The rest of the states lies in shells that aren't named, such as most elements' outer s, or in no orbital, as between the atoms. At the conduction-band bottom it is so large that the named shells are a poor description. Most metals' empty p shells aren't projected on, so their neighbours' counts and shares take in part of that weight."]}, "run_times": {"this_property": ["Our DFT code, r²SCAN single point with density of states, 2 runs (8 atoms, 192 k-points, 1,280-point k-mesh for the density of states): 9 to 10 s each on 16 vCPUs (AMD EPYC).", "Of these, the runs added for the analysis of the shells (methods run: r²SCAN) used 2.4 vCPU-minutes.", "Of these, the runs added for the analysis of the band edges (methods run: r²SCAN) used 2.7 vCPU-minutes.", "A calculation may also rest on runs that weren't added for it."]}}